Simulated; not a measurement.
{"material": "amorphous SiO₂/largely crystalline HfO₂ with an oxide layer of 50% Tb and 50% Tm", "family": "dipole layers between amorphous silica and largely crystalline hafnia", "design": {"dopant": "Tb", "codopant": "Tm", "share": 50}, "added_cations_1e14_per_cm2": {"Tb": 3.63, "Tm": 3.63}, "method": "Learned potentials made this structure. NEP89 quenched the two films, and PET-MAD relaxed them, and then, with every mass set to 25 u, melted the middle of the stack at 5000 K, held it at 3200 K for 4.5 ps, cooled it to 1400 K in 9 ps and then to 100 K, and relaxed it. r²SCAN in our DFT code at 500 eV (PAW, Γ point, dipole correction) then relaxed it for up to 12 steps, towards 0.12 eV/Å. Atoms tagged 0 stayed where the potentials put them, and those tagged 2 moved as one body. The undoped stacks' and crystalline oxides' values were calculated beforehand in our DFT code, with the same PAW files. A threshold shift is the vacuum step of a blank, which is the same stack with a layer of HfO₂, less this stack's. The learned potential is poor for open 4f shells, so it melted Y in place of Tb, and only the DFT relaxation tells the two apart. There Tb is trivalent, with its 4f electrons held in the core, so their levels are left out of the gap. The learned potential is poor for open 4f shells, so it melted Lu in place of Tm, and only the DFT relaxation tells the two apart. There Tm is trivalent, with its 4f electrons held in the core, so their levels are left out of the gap.", "check_against_measurements": "This method missed its check: for six elements, differences between mean shifts were 0.32 V off, where 0.25 was allowed and predicting no change gives 0.44. That supports a large change's direction, and not its size. The other quantities are unchecked. No measured shift was compared for Tb. No measured shift was compared for Tm.", "limits": "There is no silicon channel, gate metal or fixed charge, and the layer was put at the interface by hand. The potentials have no explicit long-range electrostatics. PET-MAD's energies favour large dipoles more than r²SCAN's do, so it probably exaggerates differences between layers. The slab's free faces can set its gap. The melt's height is fixed by an assumed volume for each oxide, which the added thickness mostly repeats.", "note": "This is one small glass. Its step scatters from glass to glass by 0.6 to 1.2 V, depending on the layer, so only the mean of many is a prediction. A state's shares are as our DFT code divides it among the atoms, and another division would give other shares.", "caution": "Some of these results are doubtful; see the notes after them.", "zero_of_the_shifts": "The blank only adds HfO₂ to HfO₂, which should shift nothing, yet its vacuum step lies 0.26 ± 0.05 V from that of the stack with no layer, for an unknown cause. So the zero of these shifts is unsure by about that much, and those from the blank were mostly more negative than the measured ones.", "threshold_shift_of_all_cells_V": {"mean": -0.295, "standard_error": 0.077, "cells": 128, "mean_from_the_stack_with_no_layer": -0.03}, "r2SCAN": {"vacuum_step_hafnia_less_silica_eV": -1.323, "slab_gap_eV": 4.137, "highest_filled_state_shares": {"O": 0.93, "Si": 0.0, "Hf": 0.05, "Tm": 0.01, "Tb": 0.0}, "lowest_empty_state_shares": {"O": 0.39, "Si": 0.0, "Hf": 0.6, "Tm": 0.0, "Tb": 0.0}, "threshold_shift_V": -0.532, "largest_force_left_eV_per_angstrom": 0.152, "dopants": {"Tb": {"effective_coordination_number": 5.31, "oxygen_bond_angstrom": 2.289, "share_of_its_oxygens_on_Si": 0.4, "share_of_its_oxygens_on_Hf": 0.65}, "Tm": {"effective_coordination_number": 4.76, "oxygen_bond_angstrom": 2.192, "share_of_its_oxygens_on_Si": 0.58, "share_of_its_oxygens_on_Hf": 0.58}}, "Si_O_Si_bridges": 40, "oxygens_on_one_Si": 16, "O_O_bonds": 0}, "structure_from_the_learned_potentials": {"cell_angstrom": [10.5, 10.5, 29.0], "elements": "O O O O O O O O O O Si O O Si O Si O Si Si Si O O Si O Si Si O O O O O O O O O Si Si Si Si O O O O Si Si Si Si O O O O O O Si O Si Si Si O Si Si O O O Si O O O O O O O Hf O O Hf O O O Hf Hf O Hf O Hf Hf Hf Hf O Hf O O Hf O O O Hf Hf Hf O O O O O O O O O O O O Hf Hf O Hf Hf O O O Hf O O Hf O O O O O Hf O O O O O O Hf O O Hf O O O O Hf Tm O Tm O O Tm O O Tb O O Tb Tb O O O Tb Tm O O", "tags": "00000010100110011001011100111000000101111111001101010010101110101011111111121122221111221121212211222221111222121122121111112121212212212211222211111111111111111111", "positions_angstrom": [[5.554, 1.892, 6.13], [6.562, 4.452, 5.622], [10.26, 9.547, 7.568], [0.335, 1.472, 8.686], [4.855, 10.169, 7.495], [3.696, 0.195, 5.154], [0.218, 4.005, 12.971], [0.95, 10.071, 5.241], [10.164, 8.624, 11.634], [6.982, 8.707, 7.596], [5.445, 3.518, 6.424], [4.093, 7.959, 13.435], [3.961, 0.459, 11.379], [2.313, 3.588, 6.058], [0.058, 5.784, 7.833], [4.362, 6.426, 9.499], [2.311, 5.903, 12.739], [0.138, 5.9, 6.219], [1.889, 1.726, 8.29], [8.114, 10.281, 14.004], [4.656, 7.613, 8.4], [2.914, 5.814, 8.995], [4.94, 5.397, 15.208], [7.658, 3.784, 9.855], [2.177, 0.62, 5.614], [10.296, 10.442, 8.896], [7.102, 3.348, 12.468], [7.64, 8.135, 11.225], [8.982, 2.077, 11.105], [8.821, 9.131, 5.537], [3.919, 3.954, 5.967], [5.776, 3.847, 8.014], [0.394, 7.495, 5.869], [2.238, 0.575, 7.223], [6.264, 9.827, 5.354], [5.536, 0.112, 11.101], [7.304, 8.705, 5.982], [2.95, 1.682, 11.26], [1.207, 5.782, 9.094], [1.45, 8.279, 16.288], [8.974, 10.118, 9.794], [5.802, 5.656, 9.646], [8.403, 2.948, 15.826], [3.15, 7.253, 12.331], [7.601, 5.665, 6.064], [6.919, 4.729, 8.818], [8.741, 9.291, 11.227], [5.778, 9.802, 12.491], [7.612, 5.646, 7.687], [4.812, 4.52, 13.774], [9.173, 5.46, 5.618], [8.453, 10.369, 12.428], [2.057, 3.175, 7.606], [10.387, 9.056, 6.025], [1.053, 9.834, 9.786], [5.102, 0.3, 6.01], [3.805, 3.264, 13.478], [5.566, 8.991, 8.36], [4.251, 6.897, 11.115], [0.97, 8.504, 10.711], [7.505, 2.647, 11.086], [7.103, 7.134, 5.528], [7.519, 8.733, 14.221], [1.957, 2.213, 5.192], [1.347, 4.916, 13.666], [1.336, 4.87, 5.708], [5.673, 9.58, 9.858], [0.892, 7.218, 9.768], [3.619, 3.05, 11.874], [0.82, 4.528, 9.96], [2.666, 1.89, 9.686], [6.387, 1.452, 10.786], [1.719, 6.35, 16.571], [8.542, 7.081, 20.161], [5.639, 4.238, 16.159], [1.407, 7.251, 22.314], [3.497, 5.879, 15.67], [3.141, 6.745, 18.129], [8.406, 5.885, 23.789], [10.157, 4.586, 23.418], [4.909, 2.002, 22.317], [4.909, 5.882, 23.786], [10.268, 5.657, 19.772], [6.888, 1.505, 17.861], [1.405, 2.868, 18.095], [6.78, 0.572, 19.664], [6.655, 9.834, 23.416], [6.659, 4.589, 23.416], [0.799, 1.47, 16.426], [6.767, 5.99, 19.614], [6.655, 8.362, 22.024], [1.438, 1.438, 20.012], [1.406, 2.0, 22.318], [5.136, 9.816, 19.504], [1.405, 8.691, 23.839], [8.404, 0.632, 23.793], [8.705, 1.184, 16.718], [9.952, 0.712, 19.716], [10.154, 9.836, 23.417], [3.158, 3.111, 22.032], [10.157, 3.112, 22.03], [8.404, 8.691, 23.836], [4.91, 3.442, 23.843], [5.005, 8.946, 16.409], [5.286, 4.658, 19.452], [3.102, 4.023, 18.288], [4.786, 7.061, 20.155], [4.903, 0.632, 23.788], [10.157, 8.361, 22.026], [3.156, 8.363, 22.026], [3.098, 1.473, 17.889], [8.406, 7.25, 22.311], [3.145, 5.518, 19.697], [9.787, 2.084, 18.249], [4.906, 7.25, 22.312], [3.158, 4.586, 23.419], [4.94, 1.812, 20.077], [1.407, 5.881, 23.787], [8.458, 6.913, 16.515], [4.525, 8.236, 18.354], [2.821, 9.458, 18.517], [2.42, 0.075, 14.932], [1.743, 10.12, 16.888], [1.45, 6.774, 20.27], [8.407, 3.443, 23.843], [8.319, 1.811, 20.307], [10.154, 5.833, 21.831], [6.934, 0.711, 14.664], [8.407, 1.999, 22.318], [8.385, 9.859, 19.561], [1.406, 3.44, 23.846], [3.149, 0.584, 21.832], [6.404, 7.337, 18.098], [3.157, 5.835, 21.832], [10.152, 0.584, 21.833], [3.362, 0.531, 19.673], [4.906, 8.69, 23.84], [6.654, 0.584, 21.832], [6.924, 8.054, 16.088], [0.064, 6.555, 17.996], [1.404, 0.631, 23.791], [6.658, 5.834, 21.829], [6.659, 3.113, 22.029], [3.155, 9.837, 23.417], [0.943, 1.471, 14.313], [1.566, 1.499, 12.095], [6.211, 7.696, 12.656], [2.21, 8.406, 11.721], [4.504, 1.966, 14.15], [9.182, 8.305, 18.173], [6.045, 6.551, 14.814], [0.746, 5.803, 14.854], [5.036, 3.07, 18.037], [8.361, 4.911, 18.827], [1.089, 4.191, 19.726], [6.633, 2.884, 14.445], [4.482, 10.114, 14.39], [0.773, 4.324, 16.936], [8.04, 9.623, 16.821], [0.083, 9.976, 18.156], [9.162, 4.882, 16.747], [0.237, 3.008, 11.14], [9.464, 0.386, 14.773], [2.344, 3.589, 14.169]]}, "structure_after_r2SCAN": {"cell_angstrom": [10.5, 10.5, 29.0], "elements": "O O O O O O O O O O Si O O Si O Si O Si Si Si O O Si O Si Si O O O O O O O O O Si Si Si Si O O O O Si Si Si Si O O O O O O Si O Si Si Si O Si Si O O O Si O O O O O O O Hf O O Hf O O O Hf Hf O Hf O Hf Hf Hf Hf O Hf O O Hf O O O Hf Hf Hf O O O O O O O O O O O O Hf Hf O Hf Hf O O O Hf O O Hf O O O O O Hf O O O O O O Hf O O Hf O O O O Hf Tm O Tm O O Tm O O Tb O O Tb Tb O O O Tb Tm O O", "tags": "00000010100110011001011100111000000101111111001101010010101110101011111111121122221111221121212211222221111222121122121111112121212212212211222211111111111111111111", "positions_angstrom": [[5.554, 1.892, 6.13], [6.562, 4.452, 5.622], [10.26, 9.547, 7.568], [0.335, 1.472, 8.686], [4.855, 10.169, 7.495], [3.696, 0.195, 5.154], [0.465, 3.905, 12.994], [0.95, 10.071, 5.241], [10.17, 8.427, 11.441], [6.982, 8.707, 7.596], [5.445, 3.518, 6.424], [4.226, 7.982, 13.356], [4.101, 0.481, 11.302], [2.313, 3.588, 6.058], [0.058, 5.784, 7.833], [4.372, 6.397, 9.456], [2.44, 5.918, 12.713], [0.138, 5.9, 6.219], [1.889, 1.726, 8.29], [8.343, 10.294, 13.842], [4.656, 7.613, 8.4], [2.979, 5.714, 8.898], [5.236, 5.415, 15.063], [7.73, 3.779, 9.785], [2.177, 0.62, 5.614], [10.296, 10.442, 8.896], [7.297, 3.406, 12.387], [7.659, 8.072, 11.085], [9.129, 2.097, 11.028], [8.821, 9.131, 5.537], [3.919, 3.954, 5.967], [5.776, 3.847, 8.014], [0.394, 7.495, 5.869], [2.238, 0.575, 7.223], [6.264, 9.827, 5.354], [5.674, 0.132, 11.051], [7.304, 8.705, 5.982], [3.104, 1.707, 11.217], [1.279, 5.83, 9.038], [1.851, 8.326, 16.138], [8.954, 10.085, 9.712], [5.818, 5.644, 9.656], [8.816, 2.955, 15.665], [3.225, 7.297, 12.294], [7.601, 5.665, 6.064], [6.919, 4.729, 8.818], [8.784, 9.193, 11.095], [5.943, 9.806, 12.414], [7.612, 5.646, 7.687], [5.073, 4.587, 13.618], [9.173, 5.46, 5.618], [8.609, 10.323, 12.258], [2.057, 3.175, 7.606], [10.387, 9.056, 6.025], [1.062, 9.909, 9.821], [5.102, 0.3, 6.01], [4.075, 3.312, 13.377], [5.566, 8.991, 8.36], [4.239, 6.919, 11.035], [1.053, 8.51, 10.644], [7.648, 2.662, 11.017], [7.103, 7.134, 5.528], [7.751, 8.749, 14.062], [1.957, 2.213, 5.192], [1.562, 4.89, 13.653], [1.336, 4.87, 5.708], [5.756, 9.592, 9.828], [1.168, 7.352, 9.557], [3.802, 3.076, 11.788], [0.833, 4.714, 10.053], [2.671, 1.94, 9.678], [6.526, 1.471, 10.751], [2.101, 6.418, 16.477], [8.981, 7.102, 20.054], [5.923, 4.263, 16.02], [1.858, 7.23, 22.204], [3.797, 5.884, 15.529], [3.616, 6.793, 17.967], [8.858, 5.864, 23.679], [10.608, 4.564, 23.308], [5.36, 1.98, 22.206], [5.36, 5.861, 23.676], [10.632, 5.678, 19.64], [7.251, 1.546, 17.726], [1.701, 2.872, 18.034], [7.194, 0.642, 19.532], [7.106, 9.813, 23.306], [7.111, 4.568, 23.306], [0.96, 1.356, 16.31], [7.226, 6.047, 19.457], [7.106, 8.341, 21.914], [1.862, 1.396, 19.93], [1.857, 1.979, 22.208], [5.559, 9.864, 19.372], [1.857, 8.67, 23.729], [8.856, 0.611, 23.683], [9.112, 1.194, 16.569], [10.358, 0.674, 19.612], [10.606, 9.815, 23.306], [3.609, 3.09, 21.922], [10.608, 3.091, 21.92], [8.855, 8.67, 23.726], [5.361, 3.421, 23.733], [5.399, 8.984, 16.282], [5.75, 4.723, 19.25], [3.39, 3.998, 18.555], [5.258, 7.112, 20.03], [5.354, 0.611, 23.678], [10.608, 8.34, 21.916], [3.608, 8.342, 21.916], [3.445, 1.514, 17.748], [8.857, 7.229, 22.201], [3.733, 5.662, 19.608], [10.137, 2.002, 18.148], [5.357, 7.229, 22.202], [3.609, 4.564, 23.308], [5.353, 1.844, 19.955], [1.859, 5.86, 23.677], [8.862, 6.943, 16.304], [4.971, 8.325, 18.196], [3.256, 9.496, 18.379], [2.749, 0.191, 14.863], [2.106, 10.157, 16.779], [1.917, 6.638, 20.128], [8.859, 3.422, 23.733], [8.744, 1.808, 20.204], [10.605, 5.812, 21.721], [7.163, 0.717, 14.508], [8.858, 1.978, 22.208], [8.753, 9.876, 19.4], [1.857, 3.418, 23.736], [3.6, 0.563, 21.722], [6.88, 7.436, 17.976], [3.608, 5.814, 21.722], [10.604, 0.562, 21.723], [3.771, 0.566, 19.546], [5.357, 8.669, 23.73], [7.105, 0.563, 21.722], [7.323, 8.069, 15.934], [0.476, 6.56, 17.842], [1.855, 0.61, 23.68], [7.11, 5.813, 21.719], [7.111, 3.092, 21.919], [3.606, 9.816, 23.307], [1.18, 1.536, 14.211], [1.753, 1.502, 12.074], [6.311, 7.656, 12.579], [2.214, 8.429, 11.752], [4.797, 2.03, 14.042], [9.544, 8.314, 18.026], [6.328, 6.581, 14.699], [0.938, 5.785, 14.841], [5.354, 3.087, 17.921], [8.734, 5.026, 18.586], [0.921, 3.949, 19.518], [6.946, 2.903, 14.378], [4.803, 10.179, 14.334], [1.282, 4.289, 16.785], [8.452, 9.645, 16.64], [0.525, 9.895, 18.122], [9.65, 4.922, 16.511], [0.415, 3.003, 11.057], [9.71, 0.415, 14.545], [2.634, 3.624, 14.12]]}, "notes_on_the_results": {"known_limit": "Where our DFT code holds a lanthanide's 4f shell in the core, it uses pslibrary's PAW files with an added f projector. That projector was set by agreement with VASP, so a repeat in VASP isn't wholly independent. "}, "run_times": ["melt and quench of 2 cells with the learned potential PET-MAD, 64 runs (164 atoms): 1,967 to 5,433 s each on 4 vCPUs (AMD EPYC, Intel Xeon).", "r²SCAN relaxation in our DFT code, 128 runs (164 atoms): 155 to 978 s each on 16 vCPUs (AMD EPYC, Intel Xeon).", "HSE06 single point in our DFT code, 4 runs (164 atoms): 608 to 1,750 s each on 16 vCPUs (AMD EPYC, Intel Xeon)."]}